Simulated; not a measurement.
{"formula": "Sc2Fe3Si", "space_group": "R-3m", "property": "orbital make-up of the electronic states", "method": {"name": "r²SCAN, with Löwdin's projections of the states", "program": "our DFT code", "known_error": "In our tests on 61 crystals, our DFT code and VASP agreed within 0.05 eV on a centre and 1 point on a share nine times in ten, but another choice of orbitals often changes a share by 10 to 60% of itself, and typically moves a centre by 0.1 eV, or by 0.3 for an early metal's d and 0.7 for a metal's p."}, "notes": ["Our DFT code projects the states on free atoms' orbitals, made orthogonal by Löwdin's method, and our own script averages over energy, so counts and shares are approximate.", "A shell's centre is the mean energy of the middle 80% of its filled states, over all its element's atoms, and its marks are the means around their 10% and 90% points. Its count includes its share of the bonds, so a formally empty shell has one too.", "Energies are from the Fermi level, and states are counted down to −12 eV, or −17 for Sc 3d and Si 3p. A shell may have gaps between its marks, so its centre is a mean and needn't be a level. Weight in a distant band can pull a mark far out, and the centre too.", "Densities of states are of both spins, and are converged to about 5%, except beside narrow peaks and in dips. Those at the Fermi level are averaged over about 0.1 eV, so beside a steep edge they take in its tail.", "The rest of the states lies in shells that aren't named, such as most elements' outer s, or in no orbital, as between the atoms. Most metals' empty p shells aren't projected on, so their neighbours' counts and shares take in part of that weight.", "The d shell of Sc is wide enough to take in part of the neighbours' states, so its weight in the filled states and at the Fermi level can be too high.", "The remaining notes are on the crystal's structure and ground state.", "r²SCAN puts the magnetic metals Cr, Fe and Co too low in energy beside many of their compounds, so one that has been made can seem unstable, most of all where that element is among its competing phases.", "r²SCAN can give a metal moments that are too large, or that the real one lacks, and can choose the wrong order."], "caution": "The crystal's structure or ground state is in some doubt; see the notes after the results.", "structure": {"cell": {"a": 4.986, "c": 12.122}, "sites": [["Sc", "6c", 0, 0, 0.3768], ["Fe", "9d", 0.5, 0, 0.5], ["Si", "3a", 0, 0, 0]], "relaxed_in": "r²SCAN", "starting_structure": "a calculated one from the Alexandria database"}, "values": {"filled_shells": {"Sc 3d": {"electrons_per_atom": 2.0, "centre_eV": -1.85, "lower_mark_eV": -4.7, "upper_mark_eV": -0.4}, "Fe 3d": {"electrons_per_atom": 6.8, "centre_eV": -2.33, "lower_mark_eV": -4.0, "upper_mark_eV": -0.8}, "Si 3p": {"electrons_per_atom": 3.3, "centre_eV": -3.68, "lower_mark_eV": -5.6, "upper_mark_eV": -1.3}}, "states_at_the_fermi_level_per_eV_per_atom": 0.55, "mean_states_per_eV_per_atom_in_ranges_from_the_fermi_level": {"−1.5 to 0 eV": 1.0, "−0.3 to 0 eV": 0.51, "0 to 0.3 eV": 0.51, "0 to 1.5 eV": 0.77}, "shares_at_the_fermi_level_percent": {"Fe 3d": 45, "Sc 3d": 27, "Si 3p": 5, "the rest": 23}, "states_at_the_fermi_level_per_eV_per_atom_of_its_element": {"Sc 3d": 0.45, "Fe 3d": 0.49, "Si 3p": 0.15}}, "ground_state": {"method": "r²SCAN", "program": "our DFT code", "energy_above_hull_meV_per_atom": 21, "magnetic_order": "antiferromagnetic"}, "notes_on_the_results": {"notes": ["Within 1.5 eV of the Fermi level the density of states, per eV and atom and averaged over about 0.1 eV, is highest (1.43) at −1.05 eV. Within 1.5 eV of the Fermi level it is lowest (0.48) at −0.15 eV.", "The remaining notes are on the crystal's structure and ground state.", "The crystal lies 21 meV per atom above another structure of this formula, one from the Materials Project in space group P6_3/mmc."]}, "run_times": {"this_property": ["Our DFT code, r²SCAN single point with density of states (12 atoms, 8×8×8 k-mesh, 16×16×16 k-mesh for the density of states, spin-polarised): 54 s on 16 vCPUs (Intel Xeon)."]}}